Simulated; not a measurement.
{"formula": "Ca2NpVO6", "space_group": "P2_1/c", "property": "Bader charges", "method": {"name": "r²SCAN+U (U = 1 eV on Np and 1 eV on V), with Bader's analysis of the density", "program": "our DFT code", "known_error": "In our tests on over 100 crystals, our DFT code's and VASP's mean charges of an element differed by 0.01 e in the median, and by about 0.3 e at most, in perchlorates, where our DFT code's match a calculation with all the electrons."}, "notes": ["A Bader charge is not an oxidation state: in a salt it's usually smaller, and in an alloy it also counts how the atoms share the space.", "Our own script averages the atoms' charges, and gives any maximum of the density on a bond between two like atoms of a non-metal or metalloid to those atoms.", "The values leave out spin–orbit coupling.", "The remaining notes are on the crystal's structure and ground state.", "The ground state's moments on neptunium are the spins alone, without the orbital moments that spin–orbit coupling brings. The real moments on neptunium, and their order, may be quite different, or they may vanish.", "In our tests on oxides, the gap in r²SCAN with a U missed measured ones by 0.5 eV on average, and was about as often too wide as too narrow.", "r²SCAN+U can choose the wrong magnetic order, or give one to a crystal that really has none."], "structure": {"cell": {"a": 5.559, "b": 5.728, "c": 9.676, "beta": 124.73}, "sites": [["Ca", "4e", 0.2653, 0.0516, 0.7508], ["Np", "2a", 0, 0, 0], ["V", "2d", 0.5, 0, 0.5], ["O", "4e", 0.1556, 0.0422, 0.2612], ["O", "4e", 0.2534, 0.7015, 0.0544], ["O", "4e", 0.3721, 0.2129, 0.0583]], "relaxed_in": "r²SCAN+U (U = 1 eV on Np and 1 eV on V)", "starting_structure": "a calculated one from the Alexandria database"}, "values": {"mean_charges_e": {"Ca": 1.6, "Np": 2.6, "V": 1.99, "O": -1.3}, "mean_basin_volumes_Å3": {"Ca": 11.7, "Np": 14.8, "V": 7.9, "O": 13.4}}, "ground_state": {"method": "r²SCAN+U", "program": "our DFT code", "energy_above_hull_meV_per_atom": 87, "magnetic_order": "ferromagnetic"}, "run_times": {"this_property": ["Our DFT code, r²SCAN+U single point with Bader charges (20 atoms, 160 k-points, spin-polarised): 73 s on 16 vCPUs (Intel Xeon)."]}}